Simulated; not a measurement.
{"formula": "Na4U3RuN8", "space_group": "R-3m", "property": "Mössbauer parameters", "of": {"nucleus": "99Ru"}, "method": {"name": "r²SCAN", "program": "dft", "known_error": "In our tests its isomer shifts missed 11 measured ones by 0.06 mm/s on average, of a range of 1.9."}, "notes": ["The parameters are for atoms at rest. Velocities are for the γ ray of 89.4 keV. The coupling is eQVzz, for the excited level's tabulated quadrupole moment Q of +231 mb (Stone, IAEA, INDC(NDS)-0833, 2021).", "The isomer shift is against Ru metal, from the density at the nucleus by a straight line that is fitted to the measured shifts of 11 sites. Four of those are complex ions, which we calculated in salts of our own choice. We haven't compared this nucleus's calculated couplings with measured ones.", "Spin–orbit coupling is left out, which can move the gradients at and beside U. In our tests it moved some heavy elements' by next to nothing, and Bi's in Bi₂Se₃ by over half.", "The remaining notes are on the crystal's structure and ground state.", "In our tests against measurement, r²SCAN bound U₂N₃ too strongly, by 0.12 to 0.15 eV per atom, though it had UN's formation energy right.", "The ground state's two gaps alone don't show whether spin–orbit coupling has inverted the bands."], "caution": "The crystal's structure or ground state is in some doubt; see the notes after the results.", "values": {"sites": {"Ru": {"isomer_shift_mm_per_s": -0.83, "quadrupole_coupling_mm_per_s": -1.13, "Vzz_1e21_V_per_m2": -14.6, "asymmetry": 0, "Vzz_axis": "along c"}}}, "structure": {"cell": {"a": 6.734, "c": 16.805}, "sites": [["Na", "3a", 0, 0, 0], ["Na", "9e", 0.5, 0, 0], ["U", "9d", 0.5, 0, 0.5], ["Ru", "3b", 0, 0, 0.5], ["N", "6c", 0, 0, 0.2304], ["N", "18h", 0.1597, 0.8403, 0.1038]], "relaxed_in": "r²SCAN", "starting_structure": "a calculated one from the Alexandria database"}, "ground_state": {"method": "r²SCAN", "program": "dft", "energy_above_hull_meV_per_atom": 49, "magnetic_order": "none"}, "notes_on_the_results": {"notes": ["By Löwdin's projections, Ru's d orbitals hold 6.91 electrons, and dxy + dx²−y² − (dxz + dyz)/2 − dz² is −0.58, with z along the axis of Vzz. These counts move charge from anions to cations, so they compare only between sites with like neighbours, and to about 0.03 electron. A positive imbalance makes Vzz more positive, but uneven p orbitals, which aren't counted, often outweigh it.", "The remaining notes are on the crystal's structure and ground state.", "In r²SCAN, a gap as narrow as this crystal's is often half the real one, or less."]}, "run_times": {"this_property": ["r²SCAN single point with electric field gradients (16 atoms, 6×6×6 k-mesh): 52 s on 4 vCPUs (Intel Xeon).", "r²SCAN single point (16 atoms, 6×6×6 k-mesh): 49 s on 4 vCPUs (Intel Xeon).", "Together these used 6.7 vCPU-minutes."]}}